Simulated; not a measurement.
{"formula": "SrSc2S4", "space_group": "Pnma", "property": "electric field gradients and quadrupole couplings", "method": {"name": "r²SCAN", "program": "dft", "known_error": "In our tests on 74 crystals, 83 quadrupole couplings of various elements lay typically 10% from the measured ones, and within 25% four times in five, though small ones can be far off."}, "notes": ["The gradients are for atoms at rest. Vzz is the tensor's principal value of largest size. A coupling is the size of eQVzz/h, for the isotope's tabulated quadrupole moment Q (Stone, IAEA, INDC(NDS)-0833, 2021). A site's number counts its element's sites in the structure's order.", "The remaining notes are on the crystal's structure and ground state.", "The gap in r²SCAN is typically 20 to 30% too narrow, by our tests."], "caution": "Some of these results are doubtful; see the notes after them.", "values": {"sites": {"Sr": {"Vzz_1e21_V_per_m2": 1.37, "asymmetry": 0.26, "isotope": "87Sr", "quadrupole_coupling_size_MHz": 10.1, "highest_NQR_line_MHz": 1.67}, "Sc1": {"Vzz_1e21_V_per_m2": -0.78, "asymmetry": 0.75, "Vzz_axis": "at 14° to its shortest bond (to S)", "isotope": "45Sc", "quadrupole_coupling_size_MHz": 4.16, "highest_NQR_line_MHz": 0.839}, "Sc2": {"Vzz_1e21_V_per_m2": 0.35, "asymmetry": 0.8, "Vzz_axis": "towards a neighbouring S", "isotope": "45Sc", "quadrupole_coupling_size_MHz": 1.85, "highest_NQR_line_MHz": 0.37}, "S1": {"Vzz_1e21_V_per_m2": -1.2, "asymmetry": 0.99, "isotope": "33S", "quadrupole_coupling_size_MHz": 2.01, "highest_NQR_line_MHz": 1.16}, "S2": {"Vzz_1e21_V_per_m2": -1.01, "asymmetry": 0.07, "isotope": "33S", "quadrupole_coupling_size_MHz": 1.69, "highest_NQR_line_MHz": 0.847}, "S3": {"Vzz_1e21_V_per_m2": -1.33, "asymmetry": 0.02, "isotope": "33S", "quadrupole_coupling_size_MHz": 2.24, "highest_NQR_line_MHz": 1.12}, "S4": {"Vzz_1e21_V_per_m2": 1.41, "asymmetry": 0.74, "isotope": "33S", "quadrupole_coupling_size_MHz": 2.36, "highest_NQR_line_MHz": 1.28}}}, "structure": {"cell": {"a": 11.692, "b": 3.793, "c": 13.707}, "sites": [["Sr", "4c", 0.2392, 0.25, 0.1661], ["Sc", "4c", 0.0598, 0.25, 0.3903], ["Sc", "4c", 0.0811, 0.25, 0.9014], ["S", "4c", 0.0863, 0.25, 0.5747], ["S", "4c", 0.2964, 0.25, 0.8398], ["S", "4c", 0.3777, 0.25, 0.5269], ["S", "4c", 0.4721, 0.25, 0.2844]], "relaxed_in": "r²SCAN", "starting_structure": "a measured one from the Crystallography Open Database"}, "ground_state": {"method": "r²SCAN", "program": "dft", "energy_above_hull_meV_per_atom": 0, "magnetic_order": "none"}, "notes_on_the_results": {"notes": ["Where the asymmetry is near 1, Vzz's sign and axis say little."]}, "run_times": {"this_property": ["r²SCAN single point with electric field gradients (28 atoms, 64 k-points): 12 s on 16 vCPUs (AMD EPYC)."]}}